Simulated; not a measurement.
{"formula": "Mg3ZnO4", "space_group": "P-43m", "property": "point defect", "of": {"defect": "Al on Mg's site"}, "method": {"name": "DD-RSH-CAM supercell at one k-point, with the atoms held where r²SCAN left them after a search in PBEsol, and corrected for its size", "program": "VASP 6.6.1, with our DFT code for the band gap and the permittivities, and pydefect 0.10.1 for the correction", "known_error": "Seventeen donors' levels were 0.19 eV from measured ones on average, but the six deeper than 0.1 eV were 0.4 off and the worst 1.7."}, "notes": ["Charges from +1 to −1 were calculated, in a supercell of 72 atoms whose images lie 10.2 Å apart. There, at one mean-value k-point, away from Γ, VASP relaxed nine defect structures with PBEsol, and then, with r²SCAN, the best at each charge that the defect held. A relaxation stops, often at its first step in the second functional, once it is predicted to gain under 4 meV more in the first or 8 meV in the second, and that gain is counted. One that runs out of steps may have up to 50 meV left. The size correction (after Kumagai and Oba) uses a static permittivity of 6.3.", "Only the nearest neighbours are listed, so longer bonds may be left out.", "The remaining notes are on the crystal's structure and ground state.", "The gap in r²SCAN is typically 20 to 30% too narrow, by our tests."], "caution": "Some of these results are doubtful; see the notes after them.", "values": {"host_band_gap_eV": 6.49, "stable_charges": [1, 0], "further_charges_may_be_stable": true, "transition_levels": [{"charges": "+1/0", "above_valence_band_eV": 6.37, "below_conduction_band_eV": 0.12, "kind": "shallow donor"}]}, "structure": {"cell": {"a": 4.557}, "sites": [["Mg", "3c", 0, 0.5, 0.5], ["Zn", "1a", 0, 0, 0], ["O", "4e", 0.2518, 0.2518, 0.2518]], "relaxed_in": "r²SCAN", "starting_structure": "a calculated one from the Alexandria database"}, "ground_state": {"method": "r²SCAN", "program": "our DFT code", "energy_above_hull_meV_per_atom": 107, "magnetic_order": "none"}, "notes_on_the_results": {"notes": ["VASP then ran DD-RSH-CAM on two of the defect's structures and on the perfect cell, with the atoms held. Those are the states that were stable in r²SCAN or might become so, and the hybrid hasn't tested any other charge. The valence-band top is the perfect cell's highest level, moved by r²SCAN's step from its k-point to the true top, and the gap of 6.5 eV is DD-RSH-CAM's by our DFT code. DD-RSH-CAM's share of exact exchange falls from 100% at short range to 32% at long range, which is the inverse of the crystal's electronic permittivity, and is half way between at 0.4 Å.", "As the Fermi level rises through the gap, the defect's charge goes from +1 to 0. (+1/0) is shallow: no deeper state of its electron was found, and a hydrogen-like model with a calculated band mass of 0.33 free-electron masses binds it by roughly 0.12 eV. No negative state was found to be stable in the gap.", "Counting from the valence-band top, the study from r²SCAN's energies, in HSE06's gap of 4.5 eV, has (+1/0) shallow, about 0.12 eV from the conduction-band bottom by a hydrogen-like model.", "At a charge of +1, it has 4 O at 1.80 Å, where Mg had 4 O at 1.97 Å.", "In DD-RSH-CAM some of the charge is in a band at a charge of 0, so that state is left out.", "At a charge of −1 the extra electrons spread widely from each of the search's usual starting structures that settled in PBEsol, whose conduction band lies too low. So three distorted starting structures were relaxed again at a k-point where that band lies 0.90 eV higher. None gave a settled structure with those electrons localised in the gap. A DX centre isn't ruled out.", "These further numbers aren't settled. A state at a charge of 0 isn't counted, since some of the charge is in a band. If it is counted, then by DD-RSH-CAM's own states, at +1 and 0, (+1/0) lies 0.27 eV below the conduction-band bottom. The energy of so spread an electron depends on the cell. At its one k-point, the perfect crystal's lowest empty level lies 0.76 eV above the conduction-band bottom, and the electron gains up to 0.60 eV by exchange with itself.", "A shallow level's depth isn't the hybrid's own, since the model takes its mass and permittivity from the study in r²SCAN. In our tests on nine oxides of Zn, Cd or main-group metals, DD-RSH-CAM's gap was always wider than the measured one, by 0.7 eV on average. So this gap may be too wide, and levels may lie nearer one edge or both than is given.", "The remaining notes are on the crystal's structure and ground state.", "Another structure of this formula, one from the Materials Project in space group Pm-3m, lies 85 meV per atom below the crystal."]}, "run_times": {"this_property": ["Our DFT code, r²SCAN DFPT permittivity and Born charges with their ground state (8 atoms, 5×5×5 k-mesh, further k-points of its own for the field's response): 13 s on 4 vCPUs (AMD EPYC).", "Our DFT code, RPA@r²SCAN dielectric matrix at one q-point with its ground state (8 atoms, 4 k-points, 850 empty bands, 150 eV screening cutoff): 11 s on 4 vCPUs (AMD EPYC).", "Our DFT code, DD-RSH-CAM single point (8 atoms, 54 k-points): 9 s on 16 vCPUs (AMD EPYC).", "Our DFT code, DD-RSH-CAM's screened stand-in single point with band energies (8 atoms, 54 k-points, bands at 1 k-point): 12 s on 16 vCPUs (AMD EPYC).", "Our DFT code, r²SCAN single point (8 atoms, 5×5×5 k-mesh): 5 s on 4 vCPUs (AMD EPYC).", "Our DFT code, HSE06 single point with band energies (8 atoms, 54 k-points, bands at 1 k-point): 9 s on 16 vCPUs (AMD EPYC).", "Our DFT code, r²SCAN single point with band energies (8 atoms, 256 k-points, bands at 4 k-points): 7 s on 4 vCPUs (AMD EPYC).", "Our DFT code, r²SCAN DFPT Γ-point phonons, permittivity and Born charges with their ground state (8 atoms, 5×5×5 k-mesh, further k-points of its own for the field's response): 24 s on 4 vCPUs (AMD EPYC).", "pydefect, finite-size charge corrections, 9 runs: 2 to 3 s each on 4 vCPUs (AMD EPYC), summing to 22 s.", "Its runs, timed or not, include those on the perfect crystal, and the semilocal search for the defect's structures."]}}